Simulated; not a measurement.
{"subject": "A step of wet etching: the Si–C bond of SiF₃–CH₂Cl, attacked in water by OH⁻, with 3 further water molecules", "context": "The cluster is a free molecule that stands for one site of a low-k film, as made or after a plasma, with no lattice to hold it. The etchant is met in TMAH, KOH and ammonia baths. Clusters and etchants are crossed systematically, so this needn't be a workable etch, and one step's rate isn't a film's etch rate.", "cluster_smiles": "F[Si:1](F)(F)[CH2:2]Cl", "etchant_smiles": "[OH-:3]", "numbered_atoms": "1 is the centre, 2 leaves it, and 3 or an atom like it attacks. Protons on N, O, S and halogens are free to move, so the names are of the starting forms.", "total_charge": -1, "method": {"search": "A learned potential (OrbMol-v2), with a correction for the solvent that we fitted to DFT, searched at random for the complexes, intermediates and saddles, with protons passing directly or by way of the other molecules. It kept only paths on which the named etchant breaks the named bond, though a water may bind the centre too, and which leave the cluster's other bonds whole. So an attack by another of the molecules, on another bond or on a capping group may be faster. Most of that search ran on a quicker network that we taught to copy the potential, which then refined the lowest. All structures are closed shells, so no path by way of radicals, or of the solid's own electrons and holes, was searched.", "structures_and_vibrations": "B3LYP-D4 in PySCF, in a C-PCM continuum of water with SMD's radii (but at least 2 Å for metals), then converged the lowest candidates, followed each saddle downhill to both its ends by relaxations in short steps, and gave the vibrations, by differences of its forces. Its basis is def2-SVP on H to F, and def2-TZVP on heavier atoms without the main groups' f functions, with diffuse functions on N, chalcogens and halogens. Every structure, vibration and energy here is from DFT or beyond. ", "energies": "Final energies are single points by PySCF, in the def2-TZVPD basis with density fitting, in SMD's continuum of water at 25 °C, with SMD18's radii for Br and I and at least 2 Å for each metal. Elements past Kr have def2's scalar-relativistic core potentials, and there is no other relativity, no spin–orbit coupling and no counterpoise correction. The second continuum is C-PCM, with 1.2 times the van der Waals radii (1.32 Å for H, and at least 2.4 Å for metals) and no surface tensions. The values in a vacuum are on the same structures. There most ions with two or more negative charges don't bind their last electrons, which only the basis holds in. CCSD(T) is a composite estimate of its basis limit in a vacuum, with ωB97M-V's solvation energy added: Hartree–Fock in quadruple zeta, MP2's correlation extrapolated from triple and quadruple zeta (both by PySCF), and Psi4's DLPNO-CCSD(T) less its local MP2 in triple zeta, with its normal cut-offs, but for a tight one on pairs and looser ones on triples. The bases are jun-cc-pV(n+d)Z for H, B to F and Al to Cl, cc-pwCVnZ for the d block, and aug-cc-pwCVnZ less its highest diffuse shell for the heavier p block, with core potentials from Cu on. The d block's outer cores and the heavier p block's d shells are correlated, and other cores are frozen. On 14 small reactions of ours, the local approximation was 0.014 eV (0.6% of their mean size) from canonical CCSD(T) on average, and at most 0.04 eV (3%), and bound every complex a little too weakly.", "charges_and_bond_orders": "Charges, Wiberg's bond orders (both in intrinsic atomic orbitals) and frontier levels are ωB97M-V's in SMD. Atoms are numbered by their lines in that point's own structure, and angles are in degrees.", "free_energies": "A free energy adds to each method's energy the zero-point and thermal terms of a rigid rotor and harmonic oscillator, with Grimme's free-rotor entropy for soft modes, at 1 mol/L. Each state is the lowest arrangement that was found for it, with no symmetry number or entropy of conformers, so values are for one bond. Changes of conformer and of hydrogen bonds, the moves of protons away from an intermediate's centre or within the reactants' and products' complexes, and a metal's uptake of water are all taken to be fast.", "barriers_and_rates": "The barrier is the largest rise in free energy along the path, from the separate reactants, their complex, or any intermediate that is reached before that rise's top. B3LYP-D4, with estimated thermal terms, judges which minima off the path are so reached. But where such a minimum seemed deep enough to raise the barrier, and its way in lay within about 30 kJ/mol of that top, ωB97M-V at 25 °C settles it for all methods. Every method's barrier is along the path that is lowest by ωB97M-V, which needn't be its own lowest. Rates are Eyring's, with no tunnelling or recrossing. The continuum is that of pure water at 25 °C at every temperature, which is a rough stand-in for a hot or concentrated bath, and its own entropy is counted in the energy. Bringing molecules together costs a gas's entropy here, so a barrier from the separate reactants probably grows too fast with temperature, by roughly 15 kJ/mol in 100 K, and these rates give no reliable activation energy."}, "known_errors": "These calculations missed their check against measurements, in every method. On 31 measured rates of molecules in water, ωB97M-V's barriers are 13 kJ/mol (17%) off on average, which is over a hundredfold in rate. It orders 49 of 53 clearly different pairs of molecules' rates rightly, but its differences are about as far off as the measured ones are large. Against 19 etch rates of Si, Ge and their compounds, each taken as one site's barrier, it's 27 kJ/mol (30%) off, and orders only 16 of 21 clear pairs rightly, so it doesn't predict selectivities. Its 22 activation energies are 30 kJ/mol (51%) too low on average. No molecule tested an oxidation, fluoride's attack on Si, or any bond of Si or Ge but Si–O, and nothing tested HfO₂, ZrO₂, a low-k film or any III–V compound but AlN. Water's own path also runs in such a bath, so a barrier above water's doesn't mean that this etchant slows the step. In our own tests, three new searches in place of the one, with an earlier and less thorough way of following them up, moved 102 barriers by 4 kJ/mol (6%) on average, 13 of them by over 10, and by at most 26. Converging and vibrating the structures again in a triple-zeta basis on every atom moved 21 smaller cases' barriers by 1.2 kJ/mol (1.4%) on average, and by at most 4. The forces leave out the grid's response. Adding it, on a finer grid, moved 34 structures' free energies by 0.3 kJ/mol on average (0.4% of a typical barrier), and by at most 3.", "separate_reactants": {"about": "The zero of every level is the cluster alone at 1 mol/L, and the etchant together with its waters at 1 mol/L, each in the continuum.", "cluster": {"centre": "Si2", "centre's_charge": 2.05, "centre's_neighbours": [{"atoms": "Si2–C5", "group": "CH₂(Cl), which leaves", "length_ang": 1.841, "bond_order": 0.79, "charge": -0.74}, {"atoms": "Si2–F1", "group": "F", "length_ang": 1.59, "bond_order": 0.67, "charge": -0.57, "hydrogen_bonds_accepted": 0, "angle_from_the_leaving_atom": 112}, {"atoms": "Si2–F3", "group": "F", "length_ang": 1.59, "bond_order": 0.66, "charge": -0.56, "hydrogen_bonds_accepted": 0, "angle_from_the_leaving_atom": 111}, {"atoms": "Si2–F4", "group": "F", "length_ang": 1.59, "bond_order": 0.67, "charge": -0.57, "hydrogen_bonds_accepted": 0, "angle_from_the_leaving_atom": 112}], "highest_filled_eV": -10.982, "lowest_empty_eV": 0.778}, "etchant_with_its_waters": {"molecules": "OH⁻ + 3 H₂O", "highest_filled_eV": -9.85}}, "mechanism": "associative: the centre takes a new group, and the bond breaks afterwards", "lowest_path_found": [{"point": "the reactants' complex", "molecules": "SiCH₂ClF₃ + OH⁻ + 3 H₂O", "free_energy_at_25_C_kJ_per_mol": {"ωB97M-V": 31.6, "PBE0-D3(BJ)": 33.7, "r²SCAN-D4": 28.7, "LC-ωPBE-D3(BJ)": 34.5, "CCSD(T)": 33.5, "ωB97M-V in C-PCM": 39.5}, "energy_without_thermal_terms_by_ωB97M-V_kJ_per_mol": -22.2, "centre": "Si2", "centre's_charge": 2.02, "centre's_neighbours": [{"atoms": "Si2–C5", "group": "CH₂(Cl), which leaves", "length_ang": 1.841, "bond_order": 0.79, "charge": -0.73}, {"atoms": "Si2–F1", "group": "F", "length_ang": 1.59, "bond_order": 0.67, "charge": -0.56, "hydrogen_bonds_accepted": 0, "angle_from_the_leaving_atom": 113}, {"atoms": "Si2–F3", "group": "F", "length_ang": 1.592, "bond_order": 0.67, "charge": -0.57, "hydrogen_bonds_accepted": 0, "angle_from_the_leaving_atom": 112}, {"atoms": "Si2–F4", "group": "F", "length_ang": 1.589, "bond_order": 0.66, "charge": -0.56, "hydrogen_bonds_accepted": 0, "angle_from_the_leaving_atom": 113}]}, {"point": "held point 1", "what": "No lower saddle was found for this part, in which Si2–O8 forms and H15 moves from O8 to O9. In its place this is the structure relaxed with Si2–O8 held apart, from which DFT falls to the bonded side when it's let go.", "force_left_on_that_bond_eV_per_ang": 0.04, "free_energy_at_25_C_kJ_per_mol": {"ωB97M-V": 29.3, "PBE0-D3(BJ)": 31.6, "r²SCAN-D4": 27.3, "LC-ωPBE-D3(BJ)": 33.0, "CCSD(T)": 31.8, "ωB97M-V in C-PCM": 31.8}, "energy_without_thermal_terms_by_ωB97M-V_kJ_per_mol": -21.9, "note": "By ωB97M-V, with the thermal terms, it lies under a neighbouring minimum, and so is no barrier from that side.", "centre": "Si2", "centre's_charge": 2.02, "centre's_neighbours": [{"atoms": "Si2–C5", "group": "CH₂(Cl), which leaves", "length_ang": 1.841, "bond_order": 0.79, "charge": -0.72}, {"atoms": "Si2–F1", "group": "F", "length_ang": 1.595, "bond_order": 0.66, "charge": -0.57, "hydrogen_bonds_accepted": 0, "angle_from_the_leaving_atom": 111}, {"atoms": "Si2–F3", "group": "F", "length_ang": 1.59, "bond_order": 0.67, "charge": -0.56, "hydrogen_bonds_accepted": 0, "angle_from_the_leaving_atom": 114}, {"atoms": "Si2–F4", "group": "F", "length_ang": 1.59, "bond_order": 0.66, "charge": -0.56, "hydrogen_bonds_accepted": 0, "angle_from_the_leaving_atom": 113}, {"atoms": "Si2–O8", "group": "OH₂", "length_ang": 3.369, "bond_order": 0, "charge": -0.88, "hydrogen_bonds_accepted": 0, "angle_from_the_leaving_atom": 77}], "other_imaginary_modes_counted_as_real_per_cm": ["26i"]}, {"point": "intermediate 1", "what": "an adduct", "molecules": "SiCH₃OClF₃⁻ + 3 H₂O", "free_energy_at_25_C_kJ_per_mol": {"ωB97M-V": -70.2, "PBE0-D3(BJ)": -61.5, "r²SCAN-D4": -64.6, "LC-ωPBE-D3(BJ)": -64.8, "CCSD(T)": -67.0, "ωB97M-V in C-PCM": -75.2}, "energy_without_thermal_terms_by_ωB97M-V_kJ_per_mol": -147.4, "centre": "Si2", "centre's_charge": 1.92, "centre's_neighbours": [{"atoms": "Si2–C5", "group": "CH₂(Cl), which leaves", "length_ang": 1.898, "bond_order": 0.71, "charge": -0.69}, {"atoms": "Si2–F1", "group": "F", "length_ang": 1.729, "bond_order": 0.47, "charge": -0.63, "hydrogen_bonds_accepted": 1, "angle_from_the_leaving_atom": 92}, {"atoms": "Si2–F3", "group": "F", "length_ang": 1.717, "bond_order": 0.49, "charge": -0.66, "hydrogen_bonds_accepted": 0, "angle_from_the_leaving_atom": 92}, {"atoms": "Si2–F4", "group": "F", "length_ang": 1.648, "bond_order": 0.59, "charge": -0.6, "hydrogen_bonds_accepted": 0, "angle_from_the_leaving_atom": 116}, {"atoms": "Si2–O8", "group": "OH", "length_ang": 1.679, "bond_order": 0.7, "charge": -0.88, "hydrogen_bonds_accepted": 1, "angle_from_the_leaving_atom": 123}]}, {"point": "saddle 1", "what": "Between the two ends of its descents, Si2–O9 forms.", "unstable_mode_per_cm": "67i", "that_mode_mostly_changes": ["Si2–O9"], "free_energy_at_25_C_kJ_per_mol": {"ωB97M-V": -41.1, "PBE0-D3(BJ)": -25.6, "r²SCAN-D4": -35.3, "LC-ωPBE-D3(BJ)": -32.0, "CCSD(T)": -33.2, "ωB97M-V in C-PCM": -50.3}, "energy_without_thermal_terms_by_ωB97M-V_kJ_per_mol": -119.5, "centre": "Si2", "centre's_charge": 1.88, "centre's_neighbours": [{"atoms": "Si2–C5", "group": "CH₂(Cl), which leaves", "length_ang": 1.908, "bond_order": 0.68, "charge": -0.69}, {"atoms": "Si2–F1", "group": "F", "length_ang": 1.698, "bond_order": 0.52, "charge": -0.65, "hydrogen_bonds_accepted": 0, "angle_from_the_leaving_atom": 99}, {"atoms": "Si2–F3", "group": "F", "length_ang": 1.696, "bond_order": 0.53, "charge": -0.64, "hydrogen_bonds_accepted": 0, "angle_from_the_leaving_atom": 97}, {"atoms": "Si2–F4", "group": "F", "length_ang": 1.693, "bond_order": 0.51, "charge": -0.65, "hydrogen_bonds_accepted": 0, "angle_from_the_leaving_atom": 98}, {"atoms": "Si2–O8", "group": "OH", "length_ang": 1.721, "bond_order": 0.61, "charge": -0.89, "hydrogen_bonds_accepted": 1, "angle_from_the_leaving_atom": 104}, {"atoms": "Si2–O9", "group": "OH₂", "length_ang": 2.466, "bond_order": 0.16, "charge": -0.76, "hydrogen_bonds_accepted": 0, "angle_from_the_leaving_atom": 174}]}, {"point": "intermediate 2", "what": "an adduct", "molecules": "SiCH₅O₂ClF₃⁻ + 2 H₂O", "free_energy_at_25_C_kJ_per_mol": {"ωB97M-V": -44.5, "PBE0-D3(BJ)": -29.0, "r²SCAN-D4": -39.7, "LC-ωPBE-D3(BJ)": -36.1, "CCSD(T)": -35.4, "ωB97M-V in C-PCM": -54.5}, "energy_without_thermal_terms_by_ωB97M-V_kJ_per_mol": -124.0, "centre": "Si2", "centre's_charge": 1.87, "centre's_neighbours": [{"atoms": "Si2–C5", "group": "CH₂(Cl), which leaves", "length_ang": 1.927, "bond_order": 0.66, "charge": -0.68}, {"atoms": "Si2–F1", "group": "F", "length_ang": 1.707, "bond_order": 0.5, "charge": -0.66, "hydrogen_bonds_accepted": 0, "angle_from_the_leaving_atom": 96}, {"atoms": "Si2–F3", "group": "F", "length_ang": 1.719, "bond_order": 0.5, "charge": -0.65, "hydrogen_bonds_accepted": 0, "angle_from_the_leaving_atom": 93}, {"atoms": "Si2–F4", "group": "F", "length_ang": 1.706, "bond_order": 0.49, "charge": -0.66, "hydrogen_bonds_accepted": 0, "angle_from_the_leaving_atom": 95}, {"atoms": "Si2–O8", "group": "OH", "length_ang": 1.739, "bond_order": 0.58, "charge": -0.9, "hydrogen_bonds_accepted": 1, "angle_from_the_leaving_atom": 101}, {"atoms": "Si2–O9", "group": "OH₂", "length_ang": 2.09, "bond_order": 0.3, "charge": -0.71, "hydrogen_bonds_accepted": 0, "angle_from_the_leaving_atom": 174}]}, {"point": "saddle 2", "what": "Between the two ends of its descents, Si2–C5 breaks and H15 moves from O8 to C5.", "unstable_mode_per_cm": "1119i", "that_mode_mostly_changes": ["C5–H15", "O8–H15"], "free_energy_at_25_C_kJ_per_mol": {"ωB97M-V": 55.2, "PBE0-D3(BJ)": 62.3, "r²SCAN-D4": 47.0, "LC-ωPBE-D3(BJ)": 64.4, "CCSD(T)": 67.5, "ωB97M-V in C-PCM": 44.4}, "energy_without_thermal_terms_by_ωB97M-V_kJ_per_mol": -16.6, "centre": "Si2", "centre's_charge": 1.96, "centre's_neighbours": [{"atoms": "Si2–C5", "group": "CH₂(Cl), which leaves", "length_ang": 2.424, "bond_order": 0.25, "charge": -0.7}, {"atoms": "Si2–F1", "group": "F", "length_ang": 1.673, "bond_order": 0.55, "charge": -0.63, "hydrogen_bonds_accepted": 0, "angle_from_the_leaving_atom": 88}, {"atoms": "Si2–F3", "group": "F", "length_ang": 1.681, "bond_order": 0.52, "charge": -0.64, "hydrogen_bonds_accepted": 0, "angle_from_the_leaving_atom": 82}, {"atoms": "Si2–F4", "group": "F", "length_ang": 1.67, "bond_order": 0.53, "charge": -0.63, "hydrogen_bonds_accepted": 0, "angle_from_the_leaving_atom": 88}, {"atoms": "Si2–O7", "group": "OH", "length_ang": 1.698, "bond_order": 0.64, "charge": -0.89, "hydrogen_bonds_accepted": 1, "angle_from_the_leaving_atom": 172}, {"atoms": "Si2–O8", "group": "OH₂", "length_ang": 1.848, "bond_order": 0.43, "charge": -0.79, "hydrogen_bonds_accepted": 0, "angle_from_the_leaving_atom": 74}], "other_changing_bonds": [{"atoms": "C5–H15", "length_ang": 1.523, "bond_order": 0.3}, {"atoms": "O8–H15", "length_ang": 1.132, "bond_order": 0.49}]}, {"point": "the products' complex", "molecules": "SiH₂O₂F₃⁻ + CH₃Cl + 2 H₂O", "free_energy_at_25_C_kJ_per_mol": {"ωB97M-V": -173.2, "PBE0-D3(BJ)": -158.3, "r²SCAN-D4": -169.6, "LC-ωPBE-D3(BJ)": -165.9, "CCSD(T)": -173.1, "ωB97M-V in C-PCM": -181.6}, "energy_without_thermal_terms_by_ωB97M-V_kJ_per_mol": -245.9, "centre": "Si2", "centre's_charge": 2.0, "centre's_neighbours": [{"atoms": "Si2–C5", "group": "CH₃(Cl), which leaves", "length_ang": 4.153, "bond_order": 0, "charge": -0.44}, {"atoms": "Si2–F1", "group": "F", "length_ang": 1.691, "bond_order": 0.5, "charge": -0.66, "hydrogen_bonds_accepted": 0}, {"atoms": "Si2–F3", "group": "F", "length_ang": 1.716, "bond_order": 0.5, "charge": -0.66, "hydrogen_bonds_accepted": 0}, {"atoms": "Si2–F4", "group": "F", "length_ang": 1.644, "bond_order": 0.59, "charge": -0.61, "hydrogen_bonds_accepted": 0}, {"atoms": "Si2–O7", "group": "OH", "length_ang": 1.676, "bond_order": 0.68, "charge": -0.89, "hydrogen_bonds_accepted": 1}, {"atoms": "Si2–O10", "group": "OH", "length_ang": 1.677, "bond_order": 0.69, "charge": -0.9, "hydrogen_bonds_accepted": 1}], "imaginary_modes_counted_as_real_per_cm": ["15i"]}], "barrier": {"at_25_C_kJ_per_mol": {"ωB97M-V": 125.4, "PBE0-D3(BJ)": 123.9, "r²SCAN-D4": 111.6, "LC-ωPBE-D3(BJ)": 129.2, "CCSD(T)": 134.5, "ωB97M-V in C-PCM": 119.6}, "range_over_the_methods_kJ_per_mol": 22.9, "that_range_as_percent_of_ωB97M-V's_barrier": 18, "by_ωB97M-V_it_runs": "from intermediate 1 to saddle 2", "its_parts_by_ωB97M-V_kJ_per_mol": {"energy_in_a_vacuum": 144.0, "the_continuum": -13.1, "zero_point_energy": -10.0, "thermal_enthalpy": -3.8, "minus_T_times_entropy": 8.4}, "the_same_rise_by_the_structures'_B3LYP-D4_kJ_per_mol": 139.7}, "rates": [{"celsius": 25, "barrier_by_ωB97M-V_kJ_per_mol": 125.4, "log10_of_the_rate_per_second_with_1_mol_per_L_of_etchant": {"ωB97M-V": -9.2, "PBE0-D3(BJ)": -8.9, "r²SCAN-D4": -6.8, "LC-ωPBE-D3(BJ)": -9.8, "CCSD(T)": -10.8, "ωB97M-V in C-PCM": -8.2}, "log10_of_the_dilute_rate_constant_from_the_separate_reactants_by_ωB97M-V_L_per_mol_s": 3.1}, {"celsius": 80, "barrier_by_ωB97M-V_kJ_per_mol": 126.5, "log10_of_the_rate_per_second_with_1_mol_per_L_of_etchant": {"ωB97M-V": -5.8, "PBE0-D3(BJ)": -5.6, "r²SCAN-D4": -3.8, "LC-ωPBE-D3(BJ)": -6.4, "CCSD(T)": -7.2, "ωB97M-V in C-PCM": -5.0}}], "net_reaction": {"about": "That bond's reaction with the neutral reagent, between separate molecules in the continuum with no explicit water, each at 1 mol/L but for water, which is pure. Against eight measured equilibria, ωB97M-V's net reactions are 28 kJ/mol (109%) too favourable for the four in which HF replaces a borate's OH, and 6 (47%) off on average for the rest.", "smiles": "F[Si](F)(F)CCl + O >> CCl + O[Si](F)(F)F", "free_energy_at_25_C_kJ_per_mol": {"ωB97M-V": -110.9, "PBE0-D3(BJ)": -106.2, "r²SCAN-D4": -115.2, "LC-ωPBE-D3(BJ)": -106.5, "CCSD(T)": -113.4, "ωB97M-V in C-PCM": -118.5}, "energy_without_thermal_terms_by_ωB97M-V_kJ_per_mol": -98.6}, "starts_in_the_search": 8408, "series": ["SiF₃ bound to an organic group, in which what changes is the group that leaves", "SiF₃–CH₂Cl with each etchant"], "structures_ang": {"the separate cluster": ["F 0.837 0.939 1.628", "Si 0.497 -0.280 0.665", "F 1.878 -0.973 0.290", "F -0.324 -1.328 1.534", "C -0.419 0.250 -0.841", "Cl -1.988 1.020 -0.369", "H 0.161 0.984 -1.419", "H -0.643 -0.610 -1.489"], "the reactants' complex": ["F -0.828 -1.486 1.370", "Si 0.727 -1.158 1.335", "F 1.386 -2.039 2.485", "F 1.303 -1.721 -0.034", "C 1.079 0.635 1.569", "Cl 0.497 1.162 3.202", "O -0.828 0.546 -1.464", "O 1.707 1.089 -1.791", "O -1.240 -1.983 -1.979", "O -2.332 1.267 0.550", "H 0.562 1.238 0.813", "H 2.158 0.835 1.513", "H -1.247 0.994 -2.212", "H 1.950 1.704 -1.085", "H 0.720 0.891 -1.636", "H -1.061 -1.001 -1.772", "H -0.411 -2.434 -1.765", "H -1.737 0.970 -0.221", "H -2.403 0.490 1.121"], "held point 1": ["F 0.782 3.504 0.896", "Si -0.026 2.315 0.203", "F -1.438 2.935 -0.183", "F 0.751 2.000 -1.148", "C -0.142 0.864 1.330", "Cl -1.066 1.322 2.821", "O -0.822 -2.663 1.366", "O -1.706 0.047 -1.634", "O 0.040 -1.748 -0.922", "O 2.408 -0.720 -0.559", "H 0.858 0.531 1.641", "H -0.661 0.025 0.855", "H -0.130 -2.445 2.006", "H -1.349 0.483 -2.421", "H -1.015 -0.662 -1.394", "H 0.097 -2.468 -1.565", "H -0.471 -2.318 0.475", "H 2.406 0.116 -1.046", "H 1.483 -1.117 -0.720"], "intermediate 1": ["F -1.193 0.765 -0.916", "Si 0.295 1.631 -0.759", "F 1.702 2.598 -0.583", "F -0.317 2.761 -1.790", "C 1.283 0.216 -1.548", "Cl 2.467 -0.517 -0.361", "O -1.053 -0.254 2.440", "O -0.008 1.732 0.889", "O -1.682 -1.970 -0.993", "O 0.078 -2.413 1.164", "H 1.895 0.577 -2.386", "H 0.663 -0.619 -1.893", "H -2.013 -0.267 2.305", "H -0.726 0.486 1.871", "H 0.674 2.213 1.381", "H -1.561 -1.001 -1.033", "H -1.078 -2.236 -0.264", "H -0.321 -1.666 1.678", "H 0.896 -2.036 0.799"], "saddle 1": ["F -1.082 -1.481 -1.728", "Si 0.224 -0.833 -0.858", "F 0.598 -2.411 -0.361", "F 1.210 -0.271 0.398", "C 1.500 -0.715 -2.271", "Cl 0.902 0.151 -3.768", "O -0.482 2.543 1.081", "O -0.541 0.709 -0.852", "O -1.338 -1.221 1.011", "O -0.868 0.646 2.999", "H 2.401 -0.167 -1.963", "H 1.810 -1.708 -2.621", "H 0.392 2.959 1.070", "H -0.668 1.398 2.385", "H -1.322 0.747 -1.420", "H -1.090 -2.096 1.345", "H -1.146 -0.602 1.757", "H -0.469 1.881 0.334", "H -0.034 0.470 3.461"], "intermediate 2": ["F -1.119 -1.513 -1.653", "Si 0.167 -0.865 -0.737", "F 0.659 -2.466 -0.352", "F 1.253 -0.285 0.444", "C 1.409 -0.726 -2.204", "Cl 0.795 0.196 -3.670", "O -0.435 2.598 1.079", "O -0.554 0.717 -0.776", "O -1.110 -1.215 0.879", "O -0.968 0.608 2.847", "H 2.332 -0.204 -1.917", "H 1.686 -1.712 -2.599", "H 0.469 2.944 1.102", "H -0.724 1.407 2.310", "H -1.277 0.784 -1.412", "H -0.909 -2.082 1.266", "H -1.026 -0.557 1.628", "H -0.441 1.924 0.338", "H -0.207 0.448 3.426"], "saddle 2": ["F 0.761 -1.659 1.972", "Si 0.119 -0.993 0.578", "F -0.803 -2.376 0.332", "F 0.786 0.489 0.962", "C -1.810 -0.348 1.898", "Cl -1.988 1.362 2.551", "O 1.344 -1.370 -0.535", "O -1.044 -0.142 -0.579", "O -0.080 2.101 -1.709", "O 2.198 0.656 -2.141", "H -2.840 -0.704 1.734", "H -1.402 -0.931 2.732", "H 1.205 -2.195 -1.020", "H 0.807 1.698 -1.891", "H -1.570 -0.067 0.421", "H -0.733 0.745 -0.916", "H 0.091 2.819 -1.081", "H 3.010 1.017 -1.755", "H 1.948 -0.104 -1.554"], "the products' complex": ["F -0.754 -0.765 2.044", "Si -0.790 -0.874 0.357", "F -0.825 -1.018 -1.352", "F -0.497 -2.489 0.459", "C 2.416 -1.644 -2.168", "Cl 2.412 0.145 -2.452", "O 0.518 0.171 0.282", "O 0.249 2.560 1.627", "O -2.560 2.202 1.656", "O -2.377 -0.334 0.379", "H 2.877 -1.825 -1.191", "H 1.374 -1.980 -2.181", "H 0.851 0.342 -0.615", "H 0.421 1.697 1.180", "H 0.649 2.471 2.505", "H -1.599 2.404 1.703", "H -2.584 1.317 1.237", "H 2.997 -2.107 -2.972", "H -2.777 -0.272 -0.501"]}, "run_times": ["search by a learned potential (OrbMol-v2) plus a model of solvation, 2 runs (11 to 19 atoms): 298 to 1,586 s each on 16 vCPUs (AMD EPYC, Intel Xeon).", "convergence of saddles, with the descents to their ends, by B3LYP-D4 in C-PCM water, in PySCF, 3 runs (19 atoms): 368 to 615 s each on 8 vCPUs (AMD EPYC, Intel Xeon).", "relaxation of the lowest candidates by B3LYP-D4 in C-PCM water, in PySCF, 4 runs (19 atoms): 198 to 342 s each on 8 vCPUs (AMD EPYC, Intel Xeon).", "vibrations by B3LYP-D4 in C-PCM water, in PySCF, 7 runs (19 atoms): 244 to 429 s each on 16 vCPUs (AMD EPYC, Intel Xeon).", "search by a learned potential (OrbMol-v2) plus a model of solvation, 4 runs (3 to 8 atoms): 10 to 93 s each on 4 vCPUs (AMD EPYC).", "relaxation of the lowest candidates by B3LYP-D4 in C-PCM water, in PySCF, 5 runs (3 to 11 atoms): 16 to 108 s each on 4 vCPUs (AMD EPYC).", "vibrations by B3LYP-D4 in C-PCM water, in PySCF, 5 runs (3 to 11 atoms): 7 to 101 s each on 4 vCPUs (AMD EPYC).", "def2-TZVPD single points in PySCF, in four functionals in SMD water, and in ωB97M-V also in C-PCM and a vacuum, 12 runs (3 to 19 atoms): 18 to 524 s each on 4 vCPUs (AMD EPYC)."]}